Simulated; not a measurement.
{"formula": "CsNdS2", "space_group": "R-3m", "property": "relaxed structure and formation energy", "method": {"name": "r²SCAN+rVV10", "program": "our DFT code", "known_error": "On compounds with a large volume per atom in our tests, it missed measured formation enthalpies by 0.06 eV per atom and volumes by 1.7% on average. Its competing phases and elements may have used any of our builds. Put on one zero, their energies agreed within 0.13 meV per atom in nine of ten, but about one magnetic run in fifty ended in another state."}, "notes": ["A learned potential took the relaxation's first steps, and DFT finished it. No distortion of lower symmetry was looked for, except any that an order of spins or orbitals brings, so the crystal may be unstable against one.", "The hull is built from a list of measured and predicted phases of these elements, in the same method. Most of those were relaxed by a learned potential and then loosely by DFT, which in a few left the potential's cell as it was.", "The formation energy is relative to bcc Cs, double hcp Nd and orthorhombic S₈.", "Nd is calculated as trivalent, with its 4f electrons held in the core, so their moment and levels are left out. Its PAW file is pslibrary's, regenerated with an added f projector that was set by agreement with VASP.", "Holding 4f in the core leaves false steps in formation energy from one lanthanide to the next. The energy above the hull mostly cancels these steps. A frozen 4f shell overstates the lanthanides' contraction. In our r²SCAN tests against measured cells, insulators' volumes were typically 2% too large with Pr or Nd and 1 to 2% too small with Dy to Tm, against 0.5% too large with Y, La or Lu.", "The gap in r²SCAN+rVV10 is usually too narrow, but the 4f levels that are left out, above all Pr's and Tb's, can really lie inside a wide gap, and make the real one narrower still."], "structure": {"cell": {"a": 4.206, "c": 24.178}, "sites": [["Cs", "3a", 0, 0, 0], ["Nd", "3b", 0, 0, 0.5], ["S", "6c", 0, 0, 0.2296]], "relaxed_in": "r²SCAN+rVV10", "before_relaxation": {"source": "a calculated one from the Materials Project", "space_group": "R-3m", "cell": {"a": 4.232, "c": 24.343}, "sites": [["Cs", "3a", 0, 0, 0], ["Nd", "3b", 0, 0, 0.5], ["S", "6c", 0, 0, 0.229]]}}, "values": {"formation_energy_eV_per_atom": -2.133, "energy_above_hull_meV_per_atom": 0, "band_gap_eV": 2.4, "gap_is_direct": false, "least_direct_gap_eV": 2.78, "density_g_per_cm3": 4.59, "volume_Å3_per_atom": 30.86, "magnetic_order_without_4f_moments": "none", "dimensions_of_bonding": 3, "is_polar": false, "nearest_neighbours_Å": {"Nd–S": 2.87, "Cs–S": 3.49}, "neighbours": {"Cs": "6 S at 3.49 Å", "Nd": "6 S at 2.87 Å [NdS₆ octahedron, angles 86 to 94°]", "S": "3 Nd at 2.87 Å and 3 Cs at 3.49 Å"}, "lowest_mixture_of_other_formulas": [{"formula": "Nd2S3", "space_group": "Pnma", "share_of_atoms": 0.625, "formation_energy_eV_per_atom": -2.419, "structure_is_from": "the Materials Project"}, {"formula": "Cs2S", "space_group": "Pnma", "share_of_atoms": 0.375, "formation_energy_eV_per_atom": -1.279, "structure_is_from": "the Materials Project"}], "energy_above_that_mixture_meV_per_atom": -142}, "notes_on_the_results": {"notes": ["Through its 6 S, Nd shares edges with 6 Nd. That count leaves out Cs.", "Another structure of this formula, one from the Materials Project in space group P6_3/mmc, lies 3 meV per atom below the crystal, which counts as a tie, and has nearly the same volume.", "The relaxed crystal is itself among the listed phases, one from the Materials Project, and the Materials Project or the COD lists a sample in its space group.", "No moments survive from a start with parallel spins.", "The band gap is indirect, from Γ to the zone-boundary point k = (0, 0.5, 1). The least direct gap lies at the zone-boundary point k = (0, 0.5, 1). Here k is in the reciprocal axes of the conventional cell."]}, "run_times": {"relaxation_and_ground_state": ["The learned potential PET-OMat, first guess at the structure, which DFT may not use (4 atoms): 9 s on 4 vCPUs (AMD EPYC).", "Our DFT code, r²SCAN+rVV10 single point, 2 runs (4 atoms): 6 s (100 k-points, spin-polarised) and 9 s (392 k-points) on 4 vCPUs (AMD EPYC).", "Our DFT code, r²SCAN+rVV10 relaxation (4 atoms, 100 k-points, 4 steps): 8 s on 4 vCPUs (AMD EPYC).", "Our DFT code, r²SCAN+rVV10 single point with band energies, 2 runs (4 atoms, 100 k-points): 5 s (bands at 50 k-points) and 6 s (bands at 8 k-points) on 4 vCPUs (AMD EPYC).", "Together these used 2.9 vCPU-minutes."]}}